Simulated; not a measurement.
{"formula": "ZrZn", "space_group": "Pm-3m", "property": "relaxed structure and formation energy", "method": {"name": "r²SCAN", "program": "dft", "known_error": "On alloys and other crystals with few anions or none in our tests, it missed measured formation enthalpies by 0.05 eV per atom and volumes by 1.5% on average."}, "notes": ["A learned potential took the relaxation's first steps, and DFT finished it. No distortion of lower symmetry was looked for, except any that an order of spins or orbitals brings, so the crystal may be unstable against one.", "The hull is built from a list of measured and predicted phases of these elements, in the same method. Most of those were relaxed by a learned potential and then loosely by DFT, which in a few left the potential's cell as it was.", "In our tests the cohesive energies of 22 transition metals missed by 0.4 eV per atom on average, and a compound carries its elements' errors in proportion.", "The states at the Fermi level are averaged over about 0.1 eV.", "The formation energy is relative to ω-Zr (lower in r²SCAN than its usual form) and hcp Zn."], "values": {"formation_energy_eV_per_atom": -0.322, "energy_above_hull_meV_per_atom": 0, "cohesive_energy_eV_per_atom": 3.9, "band_gap_eV": 0.0, "states_at_fermi_level_per_eV_per_atom": 0.16, "unenhanced_sommerfeld_coefficient_mJ_per_K2_per_mol_of_atoms": 0.37, "density_g_per_cm3": 7.09, "volume_Å3_per_atom": 18.35, "magnetic_order": "none", "dimensions_of_bonding": 3, "is_polar": false, "nearest_neighbours_Å": {"Zr–Zn": 2.88}, "neighbours": {"Zr": "8 Zn at 2.88 Å and 6 Zr at 3.32 Å", "Zn": "8 Zr at 2.88 Å and 6 Zn at 3.32 Å"}, "lowest_mixture_of_other_formulas": [{"formula": "Zr3Zn2", "space_group": "P4/mmm", "share_of_atoms": 0.625, "formation_energy_eV_per_atom": -0.244, "structure_is_from": "Alexandria"}, {"formula": "ZrZn2", "space_group": "Fd-3m", "share_of_atoms": 0.375, "formation_energy_eV_per_atom": -0.374, "structure_is_from": "the Materials Project"}], "energy_above_that_mixture_meV_per_atom": -30}, "measured": ["Measured at an unlisted temperature: a = 3.336 Å (Soviet Physics, Crystallography 14, 143, 1969; COD 1540230). The relaxed volume is 1.2% smaller.", "Measured: volume 18.56 Å³/atom (diffraction)."], "structure": {"cell": {"a": 3.323}, "sites": [["Zr", "1a", 0, 0, 0], ["Zn", "1b", 0.5, 0.5, 0.5]], "relaxed_in": "r²SCAN", "before_relaxation": {"source": "a measured one from the Crystallography Open Database", "space_group": "Pm-3m", "cell": {"a": 3.336}, "sites": [["Zr", "1a", 0, 0, 0], ["Zn", "1b", 0.5, 0.5, 0.5]]}}, "notes_on_the_results": {"notes": ["Learned potentials relaxed some other structures of this formula and put them higher, and DFT didn't calculate them. The nearest is in space group P4/nmm, and is estimated to lie about 130 meV per atom higher.", "The relaxed crystal is itself among the listed phases, one from the Materials Project, and the Materials Project or the COD lists a sample in its space group.", "No lower state came from starting with parallel or opposed spins.", "It has no gap, as the valence and conduction bands overlap, by at least 0.55 eV."]}, "run_times": {"relaxation_and_ground_state": ["r²SCAN single point, 9 runs: from 1 s (2 atoms, 1,458 k-points, light settings) to 18 s (4 atoms, 1,024 k-points, spin-polarised, light settings) on 4 vCPUs, summing to 52 s.", "r²SCAN relaxation, 2 runs (2 atoms, 4 steps): 7 s (5,488 k-points) and 10 s (2,916 k-points) on 4 vCPUs.", "r²SCAN single point with band energies, 3 runs (2 atoms, 1,372 k-points): from 2 s (bands at 204 k-points) to 7 s (bands at 651 k-points) on 4 vCPUs, summing to 13 s.", "Together these used 5.5 vCPU-minutes."]}}